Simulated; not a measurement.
{"formula": "In2Se5", "space_group": "I4/m", "property": "spin–orbit splittings at the band edges", "method": {"name": "r²SCAN with spin–orbit coupling", "program": "dft", "known_error": "In our tests on 11 semiconductors with no atom heavier than tellurium, r²SCAN's split-off energies were typically 5% under the measured ones (in Carrier and Wei, arXiv:cond-mat/0403409), while its gaps are usually too narrow, and its spin splittings have had only one test against measurement (Sakano et al., arXiv:1205.3005)."}, "notes": ["The bands, and so the gap, were made self-consistent with spin–orbit coupling, with no atom moved.", "The crystal has an inversion, which with time reversal keeps every level twofold, so no band's spins are split.", "Coordinates of k are in the reciprocal axes of the conventional cell.", "The remaining notes are on the crystal's structure and ground state.", "The gap in r²SCAN+rVV10 is typically 20 to 30% too narrow, by our tests."], "caution": "The crystal's structure or ground state is in some doubt; see the notes after the results.", "structure": {"cell": {"a": 7.345, "c": 7.001}, "sites": [["In", "4d", 0, 0.5, 0.25], ["Se", "2a", 0, 0, 0], ["Se", "8h", 0.1874, 0.3115, 0]], "relaxed_in": "r²SCAN+rVV10", "starting_structure": "a calculated one from the Open Quantum Materials Database"}, "values": {"r²SCAN_gap_without_the_coupling_eV": 1.6, "r²SCAN_gap_with_the_coupling_eV": 1.59, "valence_top_at": "near k = (0.5, 0.5, 0.25)", "conduction_bottom_at": "near k = (0.26, 0.13, 0.01)", "valence_spin_splitting_meV": 0, "valence_spin_splitting_coefficient_α_eV_Å": 0, "conduction_spin_splitting_meV": 0, "conduction_spin_splitting_coefficient_α_eV_Å": 0}, "ground_state": {"method": "r²SCAN+rVV10", "program": "dft", "energy_above_hull_meV_per_atom": 43, "magnetic_order": "none"}, "notes_on_the_results": {"notes": ["Without the coupling, neither edge is a threefold level that lies clear of the other bands, so no split-off energy is given.", "The remaining notes are on the crystal's structure and ground state.", "Another structure of this formula, one built by analogy with a form of In₂Te₅, in space group Cc, lies 24 meV per atom below the crystal."]}, "run_times": {"this_property": ["r²SCAN single point, 2 runs (7 atoms): 5 s (45 k-points) and 11 s (192 k-points) on 4 vCPUs (AMD EPYC).", "r²SCAN single point with band energies, 5 runs (7 atoms, 45 k-points): from 9 s to 11 s (both of those: bands at 30 k-points) on 4 vCPUs (AMD EPYC), summing to 51 s.", "r²SCAN+SOC single point with band energies (7 atoms, 45 k-points, with a search for the band edges over many further k-points): 14 s on 16 vCPUs (AMD EPYC).", "Together these used 8.2 vCPU-minutes."]}}